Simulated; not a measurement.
{"material": "amorphous Si₈₂Al₁₈ oxide", "family": "silicate glasses and oxynitrides", "design": {"base": "Si", "second": "Al", "second_percent": 18, "third": null, "third_percent": 0, "fourth": null, "fourth_percent": 0, "nitrogen": 0}, "nominal_atomic_percent": {"Al": 6.19, "O": 65.64, "Si": 28.18}, "method": "One cell of this glass, which learned potentials quenched from the melt and DFT then relaxed. One cell's values scatter about the glass's. Springs kept the hot anions from pairing. So fast a quench leaves more disorder than a real glass has, and the composition may really crystallise or unmix. VASP then calculated the cells in r²SCAN+rVV10 at one k-point, without spin. A cell counts as relaxed if no force is over 0.15 eV/Å. A learned potential proposes how the ions follow a strain or a field, and directions in which it slides are pinned. That can leave one cell's modulus a fifth too high. The moduli are Voigt's averages, an upper bound. Neighbours are counted within 1.32 times the cation's usual distance to its three nearest anions, and their means are over the cations. The mean bond length averages each kind of bond's median. The formation energy is from the elements' crystals and molecules, whose runs had their own cutoff and k-meshes, with no correction. The electrons' responses are plain r²SCAN's. The spectrum is of independent electrons on a finer mesh, with the empty bands raised by HSE06's shift. Tauc's line is fitted where α is 30,000 to 200,000 per cm, and no gap is given where it ends well below the cells' lowest transitions. The index is at 633 nm, from ε∞ in a finite field, with that spectrum's dispersion.", "check_against_measurements": {"summary": "Against measurements on dense films and bulk glasses of oxides and oxynitrides, this method's mean error, and its root-mean-square error in a change, were: density 1% low and 5% (45 cases); Young's modulus 18% low and 21% (29 cases); index 1% high and 3% (34 cases); dielectric constant κ 3% low and 37% (76 cases); Tauc gap 13% low and 23% (31 cases, and 1 with no value). Over amorphous materials of all sorts, they were 1% high and 2% for 50 bond lengths, and 1% high and 13% for 53 coordination numbers. No formation energy or thermal conductivity was compared.", "properties": {"density": {"bar": "met", "least_change_taken_as_resolved": "12%"}, "Young's modulus": {"bar": "missed, with an error in a change of 21% (23% among films), against a bar of 11% and 64% for predicting no change", "least_change_taken_as_resolved": "26%"}, "refractive index": {"bar": "missed, with an error in a change of 4.1% among films, against a bar of 3.5% and 19% for predicting no change", "least_change_taken_as_resolved": "7%"}, "dielectric constant κ": {"bar": "missed, with an error in a change of 37% (45% among films), against a bar of 15% and 90% for predicting no change", "least_change_taken_as_resolved": "57%"}, "Tauc gap": {"bar": "missed, with an error in a change of 23%, against a bar of 9% and 39% for predicting no change", "least_change_taken_as_resolved": "26%"}, "mean bond length": {"bar": "missed, with an error in a change of 2.7% among films, against a bar of 2% and 22% for predicting no change", "least_change_taken_as_resolved": "4%"}, "mean coordination number": {"bar": "missed, with an error in a change of 13% (15% among films), against a bar of 10% and 69% for predicting no change", "least_change_taken_as_resolved": "17%"}}}, "atoms_in_the_cell": {"Al": 6, "O": 65, "Si": 28}, "density_g_per_cm3": 2.371, "youngs_modulus_gpa": 78.581, "mean_coordination": 4.088, "mean_bond_length_angstrom": 1.652, "formation_energy_ev_per_atom": -3.02, "bulk_modulus_gpa": 47.524, "shear_modulus_gpa": 32.089, "failures": [], "structure_from_the_learned_potential": {"cubic_cell_side_angstrom": 11.181, "positions_angstrom": {"Al": [[1.288, 3.803, 8.933], [0.958, 9.57, 9.408], [0.451, 1.131, 8.75], [1.105, 5.206, 11.094], [7.688, 1.325, 6.461], [7.604, 9.737, 6.816]], "O": [[1.273, 6.799, 0.512], [0.193, 3.918, 0.548], [9.287, 6.606, 4.181], [2.333, 3.451, 3.681], [10.818, 2.709, 8.952], [8.887, 7.558, 1.714], [6.532, 9.102, 5.646], [2.715, 0.502, 11.166], [4.056, 2.673, 10.722], [3.37, 7.992, 1.627], [11.003, 10.778, 4.837], [4.41, 10.322, 7.189], [9.796, 6.599, 7.677], [1.722, 9.31, 11.114], [5.55, 4.14, 0.801], [4.253, 4.609, 6.153], [2.587, 8.661, 6.545], [4.684, 5.405, 10.19], [11.142, 2.657, 2.849], [9.176, 9.209, 3.779], [8.93, 4.521, 8.949], [0.279, 7.727, 5.837], [8.892, 0.225, 0.377], [2.136, 8.269, 3.978], [5.74, 10.005, 9.546], [9.441, 9.002, 6.407], [7.04, 3.391, 2.886], [5.044, 6.988, 5.136], [11.181, 0.553, 7.218], [1.963, 1.985, 9.155], [0.738, 2.113, 5.245], [3.487, 6.293, 7.983], [1.891, 4.209, 7.373], [2.124, 10.437, 8.482], [2.606, 10.298, 2.309], [3.325, 7.657, 10.154], [8.319, 2.153, 9.937], [9.794, 4.874, 2.379], [2.402, 4.451, 10.195], [7.435, 8.385, 10.859], [4.655, 9.11, 3.681], [0.093, 8.521, 8.409], [6.719, 1.73, 0.915], [4.558, 2.565, 2.539], [2.215, 0.015, 5.927], [6.918, 2.225, 5.248], [8.466, 11.039, 5.726], [6.713, 0.173, 7.489], [9.166, 2.647, 1.168], [7.761, 8.911, 8.321], [2.329, 6.193, 5.653], [5.681, 7.454, 9.013], [0.314, 11.079, 1.186], [9.405, 6.703, 10.379], [0.119, 4.679, 4.519], [4.383, 5.046, 3.532], [6.96, 7.772, 3.454], [8.871, 3.958, 4.686], [0.219, 5.306, 9.439], [11.081, 11.012, 9.874], [10.037, 9.109, 0.002], [4.435, 0.97, 8.981], [6.555, 4.873, 5.017], [8.708, 2.306, 7.41], [3.095, 4.496, 1.334]], "Si": [[10.514, 7.936, 7.13], [9.607, 10.038, 5.087], [9.88, 5.814, 9.108], [0.803, 3.245, 4.103], [1.88, 10.701, 0.937], [4.051, 4.246, 11.143], [7.312, 3.559, 4.467], [10.379, 3.523, 1.704], [8.912, 7.915, 0.146], [3.585, 3.873, 2.769], [2.822, 10.168, 7.033], [3.226, 8.912, 2.967], [9.16, 2.934, 8.786], [5.812, 8.267, 4.509], [5.331, 10.994, 8.333], [5.042, 5.379, 4.963], [6.665, 8.657, 9.451], [1.858, 7.704, 5.475], [8.564, 7.763, 3.283], [2.469, 7.81, 0.312], [3.301, 1.499, 10.0], [10.291, 10.692, 0.146], [8.212, 1.717, 0.306], [4.308, 6.663, 9.303], [0.703, 0.61, 5.788], [9.801, 5.074, 3.988], [5.97, 2.939, 1.765], [2.949, 5.274, 6.845]]}}, "structure_relaxed_by_dft": {"cubic_cell_side_angstrom": 11.166, "positions_angstrom": {"Al": [[1.286, 3.789, 8.92], [0.955, 9.556, 9.402], [0.454, 1.121, 8.737], [1.11, 5.194, 11.078], [7.672, 1.319, 6.443], [7.611, 9.73, 6.813]], "O": [[1.273, 6.789, 0.506], [0.204, 3.9, 0.543], [9.271, 6.595, 4.188], [2.326, 3.456, 3.674], [10.803, 2.696, 8.936], [8.885, 7.537, 1.718], [6.535, 9.098, 5.647], [2.706, 0.502, 11.159], [4.048, 2.673, 10.719], [3.372, 7.993, 1.619], [11.001, 10.755, 4.822], [4.415, 10.294, 7.195], [9.782, 6.583, 7.661], [1.711, 9.304, 11.107], [5.542, 4.15, 0.796], [4.25, 4.598, 6.14], [2.587, 8.641, 6.536], [4.675, 5.416, 10.175], [11.123, 2.648, 2.851], [9.159, 9.196, 3.769], [8.915, 4.51, 8.938], [0.274, 7.728, 5.825], [8.871, 0.22, 0.383], [2.129, 8.252, 3.964], [5.747, 9.997, 9.55], [9.425, 8.998, 6.398], [7.027, 3.39, 2.88], [5.039, 6.986, 5.15], [0.0, 0.532, 7.211], [1.959, 1.982, 9.148], [0.744, 2.103, 5.243], [3.473, 6.281, 7.965], [1.888, 4.185, 7.355], [2.123, 10.423, 8.48], [2.602, 10.295, 2.32], [3.309, 7.664, 10.123], [8.309, 2.139, 9.917], [9.795, 4.87, 2.378], [2.408, 4.448, 10.172], [7.419, 8.357, 10.854], [4.65, 9.102, 3.687], [0.086, 8.512, 8.403], [6.7, 1.73, 0.909], [4.543, 2.576, 2.528], [2.224, 0.011, 5.923], [6.891, 2.224, 5.24], [8.463, 11.035, 5.711], [6.713, 0.176, 7.484], [9.147, 2.65, 1.16], [7.767, 8.907, 8.318], [2.319, 6.176, 5.635], [5.669, 7.457, 8.978], [0.302, 11.064, 1.197], [9.403, 6.688, 10.368], [0.121, 4.671, 4.531], [4.378, 5.057, 3.527], [6.945, 7.754, 3.455], [8.865, 3.939, 4.673], [0.225, 5.289, 9.422], [11.071, 11.001, 9.869], [10.019, 9.092, 11.162], [4.432, 0.965, 8.978], [6.556, 4.875, 5.009], [8.694, 2.305, 7.385], [3.084, 4.514, 1.328]], "Si": [[10.493, 7.928, 7.12], [9.596, 10.028, 5.07], [9.869, 5.802, 9.095], [0.801, 3.238, 4.107], [1.871, 10.692, 0.948], [4.037, 4.252, 11.119], [7.303, 3.554, 4.46], [10.368, 3.513, 1.7], [8.9, 7.893, 0.152], [3.574, 3.887, 2.764], [2.826, 10.146, 7.03], [3.226, 8.906, 2.965], [9.147, 2.923, 8.766], [5.808, 8.264, 4.515], [5.335, 10.979, 8.331], [5.041, 5.381, 4.961], [6.664, 8.643, 9.442], [1.853, 7.691, 5.463], [8.549, 7.747, 3.281], [2.465, 7.806, 0.307], [3.298, 1.497, 9.994], [10.271, 10.674, 0.148], [8.196, 1.712, 0.302], [4.298, 6.667, 9.277], [0.711, 0.599, 5.782], [9.793, 5.068, 3.988], [5.959, 2.942, 1.755], [2.938, 5.258, 6.827]]}}, "run_times": ["melt and quench on the learned potential PET-MAD-S 1.6 (99 atoms): 7,463 s on 4 vCPUs (AMD EPYC).", "r²SCAN+rVV10 relaxation in VASP, 6 runs (99 atoms): 255 to 604 s each on 16 vCPUs (AMD EPYC, Intel Xeon).", "r²SCAN response to a field in VASP, 4 runs (99 atoms): 902 to 1,587 s each on 16 vCPUs (AMD EPYC).", "r²SCAN+rVV10 force constants in VASP, 4 runs (99 atoms): 397 to 621 s each on 16 vCPUs (AMD EPYC).", "r²SCAN+rVV10 elastic constants in VASP, 6 runs (99 atoms): 666 to 1,236 s each on 16 vCPUs (AMD EPYC).", "HSE06 levels in VASP, 4 runs (99 atoms): 108 to 147 s each on 16 vCPUs (AMD EPYC).", "r²SCAN optical spectrum in VASP, 4 runs (99 atoms): 377 to 666 s each on 16 vCPUs (AMD EPYC, Intel Xeon).", "melt and quench on the learned potential PET-MAD-S 1.6 (with VASP's single points, to correct its pressure), 5 runs (99 atoms): 5,056 to 5,465 s each on 4 vCPUs (AMD EPYC).", "r²SCAN response to a field in VASP (again, by damped steps, as the Born charges had missed their sum rule), 2 runs (99 atoms): 1,373 to 1,541 s each on 16 vCPUs (AMD EPYC)."]}